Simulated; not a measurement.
{"formula": "CuInS2", "space_group": "R3m", "property": "Bader charges", "method": {"name": "r²SCAN, with Bader's analysis of the density", "program": "our DFT code", "known_error": "In our tests on over 100 crystals, our DFT code's and VASP's mean charges of an element differed by 0.01 e in the median, and by about 0.3 e at most, in perchlorates, where our DFT code's match a calculation with all the electrons."}, "notes": ["A Bader charge is not an oxidation state: in a salt it's usually smaller, and in an alloy it also counts how the atoms share the space.", "Our own script averages the atoms' charges, and gives any maximum of the density on a bond between two like atoms of a non-metal or metalloid to those atoms.", "Electrons between the atoms, as in an electride, count as an atom's unless the density has a maximum there.", "The remaining notes are on the crystal's structure and ground state.", "r²SCAN puts Cu's and Ag's filled d levels too high, so such a compound's gap is typically 0.6 to 1.1 eV too narrow, and can close."], "structure": {"cell": {"a": 3.919, "c": 19.175}, "sites": [["Cu", "3a", 0, 0, 0], ["In", "3a", 0, 0, 0.4809], ["S", "3a", 0, 0, 0.3557], ["S", "3a", 0, 0, 0.8745]], "relaxed_in": "r²SCAN", "starting_structure": "a calculated one from the Alexandria database"}, "values": {"mean_charges_e": {"Cu": 0.52, "In": 1.26, "S": -0.89}, "mean_basin_volumes_Å3": {"Cu": 14.5, "In": 18.9, "S": 25.8}}, "ground_state": {"method": "r²SCAN", "program": "our DFT code", "energy_above_hull_meV_per_atom": 73, "magnetic_order": "none"}, "notes_on_the_results": {"notes": ["The remaining notes are on the crystal's structure and ground state.", "The crystal lies 73 meV per atom above another structure of this formula, a measured one (COD 9009929) in space group I-42d."]}, "run_times": {"this_property": ["Our DFT code, r²SCAN single point with Bader charges (4 atoms, 2,916 k-points): 28 s on 4 vCPUs (AMD EPYC)."]}}